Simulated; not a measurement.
{"formula": "Na3CoCr3O8", "space_group": "R-3m", "property": "relaxed structure and formation energy", "method": {"name": "r²SCAN+U (U = 2.3 eV on Co and 1 eV on Cr)", "program": "dft", "known_error": "On oxides and halides with a U in our tests, it missed measured formation enthalpies by 0.03 eV per atom and volumes by 1% on average. Its competing phases and elements may have used any of our builds. Put on one zero, their energies agreed within 0.13 meV per atom in nine of ten, but about one magnetic run in fifty ended in another state."}, "notes": ["A learned potential took the relaxation's first steps, and DFT finished it. No distortion of lower symmetry was looked for, except any that an order of spins or orbitals brings, so the crystal may be unstable against one.", "The hull is built from a list of measured and predicted phases of these elements, in the same method. Most of those were relaxed by a learned potential and then loosely by DFT, which in a few left the potential's cell as it was.", "The energies of the metals with a U, and of O₂, F₂ and Cl₂, each have a shift that is fitted to measured formation enthalpies.", "A label such as O1 counts that element's sites, in the structure's order.", "The formation energy is relative to bcc Na, Co's fitted energy, Cr's fitted energy and O₂'s fitted energy.", "Our list of phases has no other structure of this formula, so none was compared.", "Its gap is called direct or indirect in the zone of the magnetic cell, which is twice as large as the crystal's primitive cell and folds its bands.", "In our tests on oxides, the gap in r²SCAN with a U missed measured ones by 0.5 eV on average, and was about as often too wide as too narrow.", "r²SCAN+U can choose the wrong magnetic order, or give one to a crystal that really has none."], "caution": "Some of these results are doubtful; see the notes after them.", "structure": {"cell": {"a": 5.857, "c": 16.083}, "sites": [["Na", "9d", 0.5, 0, 0.5], ["Co", "3a", 0, 0, 0], ["Cr", "9e", 0.5, 0, 0], ["O", "6c", 0, 0, 0.2672], ["O", "18h", 0.1604, 0.8396, 0.0625]], "relaxed_in": "r²SCAN+U (U = 2.3 eV on Co and 1 eV on Cr)", "before_relaxation": {"source": "a calculated one from the Alexandria database", "space_group": "R-3m", "cell": {"a": 5.973, "c": 16.281}, "sites": [["Na", "9d", 0.5, 0, 0.5], ["Co", "3a", 0, 0, 0], ["Cr", "9e", 0.5, 0, 0], ["O", "6c", 0, 0, 0.2679], ["O", "18h", 0.1584, 0.8416, 0.0621]]}}, "values": {"formation_energy_eV_per_atom": -2.028, "energy_above_hull_meV_per_atom": 52, "band_gap_eV": 0.85, "gap_is_direct": true, "least_direct_gap_eV": 0.85, "density_g_per_cm3": 4.29, "volume_Å3_per_atom": 10.62, "magnetic_order": "antiferromagnetic", "kind_of_order_is_decided_in_this_method": true, "net_moment_μB_per_formula_unit": 0.0, "dimensions_of_bonding": 3, "is_polar": false, "nearest_neighbours_Å": {"Co–O": 1.91, "Cr–O": 2.0, "Na–O": 2.34}, "neighbours": {"Na": "6 O (2 at 2.34 and 4 at 2.36 Å) [NaO₆ octahedron, angles 73 to 107°]", "Co": "6 O at 1.91 Å [CoO₆ octahedron, angles 85 to 95°]", "Cr": "6 O at 2.00 Å [CrO₆ octahedron, angles 81 to 99°]", "O1": "3 Cr at 2.00 Å and 3 Na at 2.34 Å", "O2": "1 Co at 1.91 Å, 2 Cr at 2.00 Å and 2 Na at 2.36 Å"}, "shortest_distances_of_other_pairs_Å": {"Na–Na": 2.93, "Co–Cr": 2.93, "Cr–Cr": 2.93, "Na–Co": 3.17, "Na–Cr": 3.17}, "lowest_mixture_of_other_formulas": [{"formula": "NaCrO2", "space_group": "R-3m", "share_of_atoms": 0.533, "formation_energy_eV_per_atom": -2.273, "structure_is_from": "the Materials Project"}, {"formula": "Na2CrO4", "space_group": "Cmcm", "share_of_atoms": 0.233, "formation_energy_eV_per_atom": -2.0, "structure_is_from": "the Materials Project"}, {"formula": "Co3O4", "space_group": "Fd-3m", "share_of_atoms": 0.117, "formation_energy_eV_per_atom": -1.309, "structure_is_from": "the Materials Project"}, {"formula": "CoCr2O4", "space_group": "Fd-3m", "share_of_atoms": 0.117, "formation_energy_eV_per_atom": -2.13, "structure_is_from": "the Materials Project"}], "energy_above_that_mixture_meV_per_atom": 52}, "notes_on_the_results": {"notes": ["Through its 6 O, Na shares edges with 4 Na, 2 Co and 4 Cr, and corners with 6 Cr. Through its 6 O, Co shares edges with 6 Na and 6 Cr. Through its 6 O, Cr shares edges with 4 Na, 2 Co and 4 Cr, and corners with 6 Na.", "In its magnetic order, a distortion shifts atoms by up to 0.01 Å, which is averaged out in the structure that is given.", "Occupations of the d shells' natural orbitals, out of 1 for each spin, with U = 2.3 eV on Co and 1 eV on Cr: Co, majority 1.00 × 3, 0.62, 0.60 and minority 1.00 × 2, 0.39, 0.36, 0.13; Cr, majority 0.98 × 2, 0.95, 0.32, 0.31 and minority 0.25, 0.24, 0.10, 0.09 × 2.", "The electrons with a U may settle in several states, and this is the lowest that a search found in this cell."]}, "run_times": {"relaxation_and_ground_state": ["The learned potential PET-OMat, first guess at the structure, which DFT may not use (15 atoms): 13 s on 4 vCPUs (AMD EPYC).", "r²SCAN+U single point, 16 runs: from 11 s to 86 s (both of those: 15 atoms, 4×4×4 k-mesh, spin-polarised) on 4 vCPUs (Intel Xeon), summing to 7.9 min.", "r²SCAN+U single point, 15 runs (spin-polarised): from 9 s (30 atoms, 64 k-points, light settings) to 87 s (30 atoms, 160 k-points) on 16 vCPUs (Intel Xeon), summing to 5.3 min.", "r²SCAN+U search for the lowest filling of the orbitals, 3 runs (spin-polarised, light settings): from 55 s (30 atoms, 8 k-points) to 5.5 min (15 atoms, 16 k-points) on 4 vCPUs (Intel Xeon), summing to 9.3 min.", "r²SCAN+U relaxation, 4 runs (spin-polarised): from 10 s (15 atoms, 5×5×5 k-mesh, 6 steps) to 76 s (30 atoms, 60 k-points, 5 steps) on 16 vCPUs, summing to 2.5 min.", "r²SCAN+U single point, 3 runs (15 atoms, spin-polarised): from 1.7 min (196 k-points, light settings) to 4.1 min (4×4×4 k-mesh) on 4 vCPUs (Intel Xeon), summing to 8.1 min.", "r²SCAN+U relaxation, 3 runs (15 atoms, spin-polarised): from 3.4 min (600 k-points, 2 steps) to 16 min (288 k-points, 9 steps) on 16 vCPUs (Intel Xeon), summing to 29 min.", "r²SCAN+U single point with band energies, 3 runs (30 atoms, 160 k-points, spin-polarised): from 61 s (bands at 11 k-points) to 3.5 min (bands at 144 k-points) on 16 vCPUs (Intel Xeon), summing to 5.5 min.", "Together these used 13 vCPU-hours."]}}